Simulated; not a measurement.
{"formula": "Os3Al2Si3", "space_group": "P-1", "property": "spin–orbit splittings at the band edges", "method": {"name": "r²SCAN with spin–orbit coupling", "program": "dft", "known_error": "In our tests on 11 semiconductors with no atom heavier than tellurium, r²SCAN's split-off energies were typically 5% under the measured ones (in Carrier and Wei, arXiv:cond-mat/0403409), while its gaps are usually too narrow, and its spin splittings have had only one test against measurement (Sakano et al., arXiv:1205.3005)."}, "notes": ["The bands, and so the gap, were made self-consistent with spin–orbit coupling, with no atom moved.", "The crystal has an inversion, which with time reversal keeps every level twofold, so no band's spins are split.", "Coordinates of k are in the reciprocal axes of the conventional cell.", "The remaining notes are on the crystal's structure and ground state.", "In an intermetallic compound, boride, carbide or silicide of a transition metal, the gap in r²SCAN can be too wide as well as too narrow."], "structure": {"cell": {"a": 4.765, "b": 6.693, "c": 7.889, "alpha": 103.27, "beta": 106.27, "gamma": 100.35}, "sites": [["Os", "2i", 0.0417, 0.288, 0.4258], ["Os", "2i", 0.1408, 0.3205, 0.0591], ["Os", "2i", 0.367, 0.0244, 0.2341], ["Al", "2i", 0.0475, 0.6448, 0.2658], ["Al", "2i", 0.4262, 0.6736, 0.064], ["Si", "2i", 0.1956, 0.9767, 0.8901], ["Si", "2i", 0.2644, 0.0226, 0.521], ["Si", "2i", 0.4592, 0.585, 0.6474]], "relaxed_in": "r²SCAN", "starting_structure": "a guess, made by putting other elements into another crystal's structure, and relaxing or resizing it with learned potentials"}, "values": {"r²SCAN_gap_without_the_coupling_eV": 0.68, "r²SCAN_gap_with_the_coupling_eV": 0.66, "valence_top_at": "zone-boundary point k = (0, 0.5, 0)", "conduction_bottom_at": "zone-boundary point k = (0, 0.5, 0)", "valence_spin_splitting_meV": 0, "valence_spin_splitting_coefficient_α_eV_Å": 0, "conduction_spin_splitting_meV": 0, "conduction_spin_splitting_coefficient_α_eV_Å": 0}, "ground_state": {"method": "r²SCAN", "program": "dft", "energy_above_hull_meV_per_atom": 0, "magnetic_order": "none"}, "notes_on_the_results": {"notes": ["Without the coupling, neither edge is a threefold level that lies clear of the other bands, so no split-off energy is given."]}, "run_times": {"this_property": ["r²SCAN+SOC single point with band energies (16 atoms, 72 k-points, with a search for the band edges over many further k-points): 26 s on 16 vCPUs (Intel Xeon)."]}}